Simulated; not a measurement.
{"material": "amorphous Si₈₈H₁₂ at 2.167 g/cm³", "family": "covalent amorphous films", "design": {"base": "Si", "second": "H", "second_percent": 12, "third": null, "third_percent": 0, "fourth": null, "fourth_percent": 0, "packing": 95}, "nominal_atomic_percent": {"H": 12.0, "Si": 88.0}, "method": "One cell of this glass, which learned potentials quenched from the melt and DFT then relaxed. One cell's values scatter about the glass's. Springs hindered gas molecules from forming while it was hot, and where there is Si they also hinder any O from bonding to C or H. The density is an input. So fast a quench leaves far more dangling bonds than a real film has, and the composition may really crystallise or unmix. VASP then calculated the cells in r²SCAN+rVV10 at one k-point, without spin. A cell counts as relaxed if no force is over 0.15 eV/Å. A learned potential proposes how the ions follow a strain or a field, and directions in which it slides are pinned. That can leave one cell's modulus a fifth too high. The moduli are Voigt's averages, an upper bound. Neighbours are counted within 0.4 Å of the sum of their covalent radii but not across four-membered rings, and their means are over the atoms other than hydrogen. The mean bond length averages each kind of bond's median, and leaves out bonds to hydrogen. The formation energy is from the elements' crystals and molecules, whose runs had their own cutoff and k-meshes, with no correction. The electrons' responses are plain r²SCAN's. The spectrum is of independent electrons on a finer mesh, with the empty bands raised by HSE06's shift. The index is at 633 nm, from ε∞ in a finite field, with that spectrum's dispersion. A defect's absorption can pull a cell's index below √ε∞.", "check_against_measurements": {"summary": "Against measurements on deposited films, at their measured densities, this method's mean error, and its root-mean-square error in a change, were: Young's modulus 15% high and 31% (9 cases, and 4 with no value); index 31% high and 76% (10 cases, and 7 with no value); dielectric constant κ 4% low and 23% (13 cases, and 1 with no value). Over amorphous materials of all sorts, they were 1% high and 2% for 50 bond lengths, and 1% high and 13% for 53 coordination numbers. The index did no better than predicting no change. No formation energy or thermal conductivity was compared.", "properties": {"Young's modulus": {"bar": "missed, with an error in a change of 31%, against a bar of 22% and 143% for predicting no change", "least_change_taken_as_resolved": "37%"}, "dielectric constant κ": {"bar": "missed, with an error in a change of 23%, against a bar of 15% and 40% for predicting no change", "least_change_taken_as_resolved": "27%"}, "mean bond length": {"bar": "missed, with an error in a change of 2.7% among films, against a bar of 2% and 22% for predicting no change", "least_change_taken_as_resolved": "4%"}, "mean coordination number": {"bar": "missed, with an error in a change of 13% (15% among films), against a bar of 10% and 69% for predicting no change", "least_change_taken_as_resolved": "17%"}}, "failed": {"refractive index": "an error in a change of 76%, against a bar of 3.5% and 18% for predicting no change"}}, "atoms_in_the_cell": {"H": 14, "Si": 98}, "density_g_per_cm3": 2.167, "youngs_modulus_gpa": 107.345, "mean_coordination": 3.969, "mean_bond_length_angstrom": 2.374, "formation_energy_ev_per_atom": 0.227, "pressure_gpa": -1.474, "static_dielectric_constant": 13.781, "refractive_index": 4.119, "bulk_modulus_gpa": 61.696, "shear_modulus_gpa": 44.357, "electronic_dielectric_constant": 12.708, "hse06_gap_between_levels_at_gamma_ev": 0.915, "failures": [], "structure_from_the_learned_potential": {"cubic_cell_side_angstrom": 12.846, "positions_angstrom": {"H": [[10.42, 7.606, 0.02], [8.696, 0.507, 5.442], [1.579, 6.176, 2.382], [6.117, 11.506, 4.098], [2.014, 12.811, 7.291], [8.519, 11.239, 3.508], [12.457, 0.351, 5.856], [9.573, 4.993, 12.088], [2.824, 9.612, 9.922], [11.045, 6.22, 2.917], [8.762, 0.163, 12.264], [6.055, 9.027, 5.274], [0.494, 9.32, 10.618], [6.256, 3.05, 0.731]], "Si": [[3.296, 12.755, 4.098], [1.257, 3.011, 5.786], [8.53, 12.605, 8.236], [0.71, 7.182, 6.078], [4.672, 5.327, 4.908], [6.684, 12.558, 9.622], [3.567, 12.613, 10.513], [12.8, 3.819, 4.032], [6.763, 4.987, 10.985], [10.407, 3.717, 8.904], [0.452, 8.532, 7.983], [8.196, 5.379, 2.013], [4.417, 5.504, 1.12], [7.326, 10.507, 10.695], [7.499, 10.539, 0.213], [3.475, 3.447, 8.917], [4.378, 3.235, 3.847], [1.542, 7.834, 2.465], [9.689, 9.37, 7.699], [4.57, 1.853, 7.42], [8.127, 10.781, 6.754], [6.508, 4.509, 0.495], [8.627, 4.295, 4.097], [5.58, 11.752, 1.032], [3.173, 3.677, 1.872], [3.587, 8.849, 3.1], [8.664, 5.287, 9.4], [0.492, 10.534, 4.203], [0.549, 11.494, 2.08], [12.193, 2.647, 12.063], [8.944, 8.153, 4.297], [9.811, 7.154, 10.428], [1.582, 12.005, 11.608], [2.818, 10.59, 4.88], [2.848, 6.042, 6.461], [10.616, 10.962, 11.207], [12.829, 10.711, 10.647], [8.591, 1.39, 6.632], [10.419, 12.753, 9.677], [10.707, 0.455, 3.744], [1.311, 1.506, 11.89], [4.747, 8.298, 12.268], [12.557, 1.59, 6.687], [6.849, 4.7, 5.78], [6.906, 8.304, 0.615], [3.275, 1.864, 5.422], [2.945, 1.664, 0.687], [6.081, 7.794, 8.106], [1.786, 10.442, 0.451], [4.956, 6.871, 3.122], [6.542, 2.405, 6.221], [4.641, 12.464, 8.409], [12.603, 1.746, 3.054], [11.284, 11.321, 5.061], [11.163, 12.198, 1.688], [10.421, 2.08, 10.583], [5.49, 12.584, 3.273], [9.117, 10.468, 4.639], [0.055, 8.271, 4.139], [3.928, 6.992, 8.335], [12.344, 7.009, 9.833], [0.523, 8.453, 0.442], [10.047, 4.805, 0.653], [6.383, 1.737, 10.929], [4.83, 0.588, 12.362], [1.01, 4.627, 2.144], [6.051, 9.61, 6.655], [2.382, 1.674, 9.904], [3.352, 6.346, 12.005], [1.698, 4.366, 7.634], [9.494, 7.355, 6.524], [9.878, 10.643, 0.549], [10.773, 4.372, 5.107], [6.201, 8.533, 10.368], [12.468, 4.835, 0.206], [11.515, 6.063, 6.526], [11.396, 1.562, 1.068], [1.078, 0.625, 8.265], [7.689, 6.158, 7.457], [12.323, 5.071, 8.521], [11.772, 10.298, 7.207], [0.826, 6.618, 11.844], [10.488, 2.713, 6.787], [7.679, 7.145, 11.595], [3.914, 10.54, 7.075], [8.516, 1.614, 11.959], [11.026, 8.613, 0.957], [6.379, 1.824, 3.889], [9.328, 2.586, 1.081], [12.353, 11.874, 8.751], [10.894, 7.696, 3.115], [1.758, 0.583, 2.464], [2.723, 9.036, 8.546], [4.001, 9.944, 1.004], [7.249, 7.379, 2.753], [9.357, 9.428, 9.983], [8.689, 2.072, 3.268], [4.428, 5.343, 10.094]]}}, "structure_relaxed_by_dft": {"cubic_cell_side_angstrom": 12.846, "positions_angstrom": {"H": [[10.438, 7.606, 0.046], [8.688, 0.536, 5.408], [1.629, 6.182, 2.378], [6.109, 11.497, 4.159], [2.042, 12.808, 7.266], [8.539, 11.253, 3.462], [12.466, 0.337, 5.849], [9.552, 4.944, 12.049], [2.856, 9.592, 9.959], [10.997, 6.207, 2.884], [8.759, 0.166, 12.256], [6.064, 8.973, 5.283], [0.508, 9.314, 10.614], [6.246, 3.025, 0.829]], "Si": [[3.278, 12.738, 4.114], [1.26, 3.015, 5.797], [8.527, 12.606, 8.245], [0.731, 7.183, 6.081], [4.651, 5.312, 4.913], [6.68, 12.581, 9.623], [3.582, 12.57, 10.507], [12.794, 3.873, 4.06], [6.754, 5.024, 11.01], [10.413, 3.715, 8.895], [0.452, 8.539, 7.983], [8.171, 5.389, 2.004], [4.394, 5.502, 1.134], [7.333, 10.546, 10.688], [7.485, 10.542, 0.225], [3.481, 3.425, 8.931], [4.377, 3.211, 3.851], [1.528, 7.822, 2.461], [9.68, 9.394, 7.67], [4.574, 1.841, 7.426], [8.118, 10.803, 6.73], [6.47, 4.476, 0.51], [8.609, 4.294, 4.076], [5.585, 11.775, 1.051], [3.161, 3.655, 1.887], [3.58, 8.849, 3.102], [8.661, 5.275, 9.398], [0.472, 10.511, 4.165], [0.535, 11.511, 2.066], [12.2, 2.66, 12.043], [8.932, 8.169, 4.305], [9.787, 7.194, 10.385], [1.592, 12.002, 11.595], [2.795, 10.564, 4.881], [2.849, 6.045, 6.472], [10.626, 10.963, 11.204], [12.833, 10.703, 10.66], [8.597, 1.385, 6.631], [10.434, 12.752, 9.664], [10.721, 0.486, 3.711], [1.307, 1.502, 11.876], [4.758, 8.309, 12.278], [12.568, 1.576, 6.692], [6.849, 4.708, 5.776], [6.92, 8.291, 0.619], [3.277, 1.843, 5.439], [2.944, 1.647, 0.675], [6.112, 7.797, 8.142], [1.791, 10.471, 0.456], [4.93, 6.867, 3.137], [6.543, 2.413, 6.241], [4.647, 12.444, 8.404], [12.634, 1.802, 3.03], [11.294, 11.329, 5.051], [11.164, 12.223, 1.649], [10.417, 2.08, 10.576], [5.478, 12.56, 3.307], [9.122, 10.493, 4.615], [0.034, 8.239, 4.139], [3.95, 6.99, 8.345], [12.342, 7.02, 9.833], [0.529, 8.478, 0.44], [10.01, 4.808, 0.627], [6.361, 1.77, 10.92], [4.834, 0.582, 12.347], [0.982, 4.593, 2.137], [6.064, 9.592, 6.656], [2.4, 1.638, 9.904], [3.35, 6.355, 12.009], [1.693, 4.357, 7.661], [9.513, 7.361, 6.531], [9.859, 10.662, 0.54], [10.748, 4.375, 5.112], [6.247, 8.546, 10.403], [12.446, 4.856, 0.19], [11.529, 6.056, 6.521], [11.401, 1.595, 1.053], [1.101, 0.596, 8.257], [7.704, 6.156, 7.46], [12.331, 5.071, 8.527], [11.77, 10.304, 7.193], [0.832, 6.634, 11.849], [10.494, 2.703, 6.777], [7.729, 7.135, 11.622], [3.916, 10.512, 7.074], [8.504, 1.62, 11.947], [11.035, 8.642, 0.961], [6.362, 1.809, 3.902], [9.313, 2.58, 1.082], [12.366, 11.858, 8.752], [10.872, 7.686, 3.103], [1.761, 0.597, 2.472], [2.73, 9.023, 8.577], [4.0, 9.975, 1.015], [7.229, 7.39, 2.771], [9.365, 9.473, 9.95], [8.693, 2.062, 3.268], [4.44, 5.331, 10.1]]}}, "run_times": ["melt and quenches on learned NEPs in LAMMPS, and an anneal on PET-MAD-S 1.6, 6 runs (105 to 112 atoms): 2,306 to 4,956 s each on 4 vCPUs (AMD EPYC, Intel Xeon).", "r²SCAN+rVV10 relaxation in VASP, 6 runs (105 to 112 atoms): 217 to 329 s each on 16 vCPUs (AMD EPYC, Intel Xeon).", "r²SCAN response to a field in VASP, 4 runs (106 to 112 atoms): 595 to 1,428 s each on 16 vCPUs (AMD EPYC, Intel Xeon).", "r²SCAN+rVV10 force constants in VASP, 4 runs (106 to 112 atoms): 330 to 478 s each on 16 vCPUs (AMD EPYC, Intel Xeon).", "r²SCAN+rVV10 elastic constants in VASP, 6 runs (105 to 112 atoms): 409 to 830 s each on 16 vCPUs (AMD EPYC, Intel Xeon).", "HSE06 levels in VASP, 4 runs (106 to 112 atoms): 54 to 175 s each on 16 vCPUs (AMD EPYC, Intel Xeon).", "r²SCAN optical spectrum in VASP, 4 runs (106 to 112 atoms): 229 to 437 s each on 16 vCPUs (AMD EPYC, Intel Xeon)."]}